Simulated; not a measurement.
{"material": "amorphous B₀.₅Ti₀.₅O₁.₅N₀.₁₇ on 4H-SiC", "family": "amorphous insulators on GaN and silicon carbide", "design": {"channel": "4H-SiC", "host": "B", "guest": "Ti", "share": 0.5, "nitrogen": 0.1}, "what": "one cell of amorphous B₀.₅Ti₀.₅O₁.₅N₀.₁₇", "formula": "Ti22B22N8O65", "method": "Quenched from the melt with the learned potential PET-MAD, which also gave the vibrations, and relaxed with its cell in r²SCAN (our DFT code). The gap with vibrations is from one snapshot, so its difference from the gap at rest is noisy. A gap is at Γ. It passes over one filled level for every 20 anions, and up to as many empty ones that are spread over fewer than ten atoms. The optical permittivity is from r²SCAN in VASP.", "check_against_measurements": {"summary": "Barriers for holes were compared with 18 photoemission values from three groups, mostly of simple oxides on GaN. A change of insulator within one group's values was 0.63 eV off, against 1.03 eV for predicting no change, but among the metal oxides alone it was hardly better than predicting no change. Barriers for electrons failed the same check (1.6 eV off, no better than no change), and oxynitrides, the interface's own dipole and the other properties are unchecked.", "properties": {"barrier for holes": {"bar": "missed, with an error in a change of 0.63 eV, where 0.5 was allowed and predicting no change gives 1.03", "least_change_taken_as_resolved": "0.65 eV"}}, "failed": {"barrier for electrons": "an error in a change of 1.63 eV, against a bar of 0.50 and 1.60 for predicting no change"}}, "known_limit": "Against 12 measured cases on GaN and SiC, ten of this method's conduction edges were within about 0.8 eV, as often high as low. MgO's was about 3 eV too low, and that of an oxide of Al and Ti 1.5 eV too high. So a change in the barrier for electrons between insulators was no better than predicting none.", "caveats": ["By our own rule, a cell is partly crystallised if its cations' strongest Bragg peak is over half a perfect crystal's. Glassy ones have 0.15 to 0.4 of it, and some lie between.", "The hybrid's gaps of these glasses can miss those of real films by about 2 eV either way. Silica's is 9.9 eV against a measured 8.9 (Afanas'ev and Stesmans, 2000), and MgO's barriers on GaN are 2.3 eV for holes and 0.1 for electrons, against a measured 1.2 and 2.8 (Supardan and colleagues, 2019)."], "quench_ps": 14.7, "partly_crystallised": false, "density_g_cm3": 2.779, "optical_permittivity_zz": 3.94, "gap_ev": {"r2scan": 3.319, "hse06": 4.451, "dielectric_dependent_pbe0": 5.255, "dielectric_dependent_pbe0_with_vibrations": 5.111}, "cations": {"B": {"anions_around": 3.0, "median_bond_angstrom": 1.379}, "Ti": {"anions_around": 5.136, "median_bond_angstrom": 1.896}}, "largest_force_left_ev_angstrom": 0.043, "structure_from_learned_potential": {"lattice_angstrom": [[11.564, 0.0, 0.0], [0.0, 11.564, 0.0], [0.0, 0.0, 11.564]], "sites_fractional": [["B", 0.3365, 0.3395, 0.0773], ["O", 0.1276, 0.5201, 0.1534], ["B", 0.6926, 0.1246, 0.5407], ["O", 0.6381, 0.7899, 0.4305], ["O", 0.5962, 0.7223, 0.8992], ["O", 0.388, 0.9449, 0.551], ["O", 0.2904, 0.5375, 0.7644], ["Ti", 0.2438, 0.4427, 0.23], ["O", 0.543, 0.9293, 0.737], ["B", 0.5097, 0.3837, 0.2277], ["O", 0.6615, 0.4165, 0.5605], ["O", 0.6987, 0.1187, 0.067], ["O", 0.9082, 0.9527, 0.0905], ["N", 0.6645, 0.5121, 0.8841], ["Ti", 0.1042, 0.2544, 0.0155], ["O", 0.9705, 0.9103, 0.6694], ["O", 0.7636, 0.4961, 0.2513], ["O", 0.8648, 0.3346, 0.4267], ["O", 0.196, 0.2241, 0.8942], ["O", 0.5204, 0.5908, 0.4845], ["O", 0.9218, 0.0021, 0.4389], ["O", 0.1136, 0.7464, 0.7878], ["O", 0.6042, 0.3976, 0.1591], ["O", 0.4008, 0.3776, 0.1764], ["O", 0.9125, 0.6062, 0.1021], ["B", 0.8723, 0.2849, 0.3118], ["Ti", 0.6253, 0.158, 0.9284], ["O", 0.1114, 0.7652, 0.1999], ["B", 0.2249, 0.4252, 0.4822], ["B", 0.0395, 0.4483, 0.6341], ["Ti", 0.5489, 0.7691, 0.2739], ["O", 0.445, 0.9278, 0.9696], ["Ti", 0.2786, 0.0454, 0.6223], ["O", 0.9306, 0.4563, 0.58], ["O", 0.393, 0.748, 0.3578], ["O", 0.3788, 0.357, 0.9719], ["Ti", 0.9362, 0.8667, 0.5232], ["Ti", 0.9379, 0.4501, 0.8582], ["O", 0.7383, 0.9917, 0.2748], ["O", 0.056, 0.1553, 0.4114], ["O", 0.8797, 0.1601, 0.3116], ["B", 0.6312, 0.6165, 0.892], ["B", 0.98, 0.0154, 0.02], ["O", 0.3351, 0.4412, 0.5043], ["Ti", 0.4898, 0.8359, 0.8535], ["O", 0.2012, 0.9724, 0.7334], ["N", 0.6425, 0.0209, 0.5907], ["O", 0.6612, 0.1571, 0.4295], ["Ti", 0.2491, 0.689, 0.7401], ["N", 0.062, 0.7717, 0.479], ["B", 0.5018, 0.6331, 0.5928], ["O", 0.1797, 0.1664, 0.5753], ["O", 0.9898, 0.3831, 0.0078], ["B", 0.4184, 0.2615, 0.6548], ["B", 0.7094, 0.4039, 0.8531], ["Ti", 0.3535, 0.9796, 0.376], ["Ti", 0.5408, 0.8894, 0.5361], ["B", 0.3185, 0.6624, 0.3378], ["B", 0.9598, 0.652, 0.0019], ["N", 0.517, 0.3697, 0.3506], ["O", 0.1834, 0.3931, 0.3674], ["Ti", 0.7033, 0.1327, 0.2223], ["B", 0.1218, 0.7756, 0.0832], ["B", 0.9522, 0.1022, 0.3876], ["O", 0.4519, 0.777, 0.1473], ["O", 0.99, 0.5545, 0.3311], ["O", 0.517, 0.744, 0.6226], ["O", 0.0518, 0.4438, 0.7504], ["O", 0.3584, 0.7686, 0.8144], ["O", 0.2453, 0.7209, 0.5858], ["O", 0.673, 0.0746, 0.8019], ["N", 0.3924, 0.3536, 0.7338], ["O", 0.2183, 0.8239, 0.0369], ["O", 0.5511, 0.1641, 0.2387], ["O", 0.4805, 0.2689, 0.5555], ["O", 0.7633, 0.6295, 0.4007], ["O", 0.8096, 0.7737, 0.5386], ["Ti", 0.8117, 0.8809, 0.1989], ["O", 0.3726, 0.1326, 0.3926], ["Ti", 0.0314, 0.7151, 0.3256], ["Ti", 0.7903, 0.3545, 0.6028], ["Ti", 0.0709, 0.8991, 0.788], ["O", 0.682, 0.8021, 0.1774], ["O", 0.4694, 0.1579, 0.9173], ["Ti", 0.3551, 0.882, 0.094], ["Ti", 0.9815, 0.4791, 0.1641], ["O", 0.3327, 0.57, 0.2656], ["O", 0.4739, 0.5403, 0.67], ["O", 0.7666, 0.2981, 0.2352], ["O", 0.9709, 0.3457, 0.2599], ["O", 0.0245, 0.1221, 0.0531], ["O", 0.2078, 0.6647, 0.3917], ["O", 0.9018, 0.799, 0.3056], ["O", 0.0375, 0.7397, 0.0068], ["O", 0.0118, 0.9721, 0.9136], ["B", 0.3838, 0.4789, 0.7228], ["B", 0.6251, 0.0139, 0.7138], ["O", 0.3782, 0.1539, 0.6965], ["N", 0.1219, 0.4413, 0.5454], ["Ti", 0.0049, 0.4232, 0.4225], ["N", 0.2218, 0.3126, 0.115], ["B", 0.7358, 0.7299, 0.458], ["O", 0.664, 0.3039, 0.9002], ["B", 0.1421, 0.11, 0.4797], ["B", 0.7088, 0.3995, 0.2141], ["Ti", 0.3535, 0.2484, 0.858], ["B", 0.1746, 0.7231, 0.4932], ["N", 0.8123, 0.3916, 0.7774], ["O", 0.3199, 0.9669, 0.2217], ["O", 0.9299, 0.6032, 0.8994], ["O", 0.5074, 0.9339, 0.3742], ["B", 0.7052, 0.5859, 0.3079], ["O", 0.7631, 0.1975, 0.6021], ["O", 0.1975, 0.0044, 0.4635], ["Ti", 0.5134, 0.205, 0.3876], ["Ti", 0.5036, 0.4339, 0.4969], ["O", 0.599, 0.6187, 0.2725]]}, "structure_after_r2scan": {"lattice_angstrom": [[11.499, 0.04, -0.334], [0.04, 11.629, 0.352], [-0.334, 0.352, 10.935]], "sites_fractional": [["B", 0.3344, 0.3581, 0.0691], ["O", 0.1268, 0.542, 0.1441], ["B", 0.6868, 0.1283, 0.5414], ["O", 0.628, 0.7753, 0.4487], ["O", 0.6232, 0.6616, 0.9292], ["O", 0.4148, 0.9342, 0.5864], ["O", 0.3034, 0.5288, 0.7729], ["Ti", 0.2467, 0.4656, 0.2293], ["O", 0.6241, 0.8725, 0.7363], ["B", 0.491, 0.4215, 0.2093], ["O", 0.6531, 0.4158, 0.5273], ["O", 0.6956, 0.0832, 0.0905], ["O", 0.9034, 0.9802, 0.0833], ["N", 0.7356, 0.4684, 0.9398], ["Ti", 0.1015, 0.2751, 0.0144], ["O", 0.9847, 0.8939, 0.7108], ["O", 0.7633, 0.5036, 0.2637], ["O", 0.8738, 0.3285, 0.4331], ["O", 0.1871, 0.2285, 0.8957], ["O", 0.4988, 0.597, 0.5005], ["O", 0.9188, 0.0172, 0.4692], ["O", 0.1385, 0.7229, 0.8127], ["O", 0.5956, 0.4259, 0.1598], ["O", 0.3923, 0.4496, 0.131], ["O", 0.9057, 0.626, 0.08], ["B", 0.8734, 0.2912, 0.3097], ["Ti", 0.6217, 0.1273, 0.9359], ["O", 0.1059, 0.7889, 0.1901], ["B", 0.2142, 0.4386, 0.4928], ["B", 0.0269, 0.4636, 0.6428], ["Ti", 0.5397, 0.7754, 0.2719], ["O", 0.5146, 0.8918, 0.9488], ["Ti", 0.2825, 0.0146, 0.6236], ["O", 0.9187, 0.4728, 0.5744], ["O", 0.373, 0.7816, 0.3448], ["O", 0.3926, 0.3155, 0.9812], ["Ti", 0.9353, 0.8757, 0.5561], ["Ti", 0.9071, 0.4805, 0.8612], ["O", 0.7435, 0.9981, 0.3052], ["O", 0.0681, 0.0844, 0.3446], ["O", 0.8793, 0.1668, 0.309], ["B", 0.6767, 0.5651, 0.9352], ["B", 0.9861, 0.0405, 0.0236], ["O", 0.3252, 0.4547, 0.5228], ["Ti", 0.5317, 0.7824, 0.8454], ["O", 0.2239, 0.9475, 0.7577], ["N", 0.6529, 0.0189, 0.5943], ["O", 0.6446, 0.1649, 0.4228], ["Ti", 0.2692, 0.6859, 0.7572], ["N", 0.0477, 0.7893, 0.4812], ["B", 0.4971, 0.6143, 0.6217], ["O", 0.1584, 0.0982, 0.5443], ["O", 0.9865, 0.4068, 0.004], ["B", 0.4028, 0.2524, 0.6477], ["B", 0.7258, 0.3683, 0.8636], ["Ti", 0.3633, 0.9629, 0.3242], ["Ti", 0.555, 0.8854, 0.5517], ["B", 0.3019, 0.6889, 0.3409], ["B", 0.9416, 0.683, 0.974], ["N", 0.4686, 0.3809, 0.3311], ["O", 0.1742, 0.4132, 0.3708], ["Ti", 0.6953, 0.1424, 0.2466], ["B", 0.1112, 0.7998, 0.0684], ["B", 0.9548, 0.0886, 0.3769], ["O", 0.4373, 0.7464, 0.1297], ["O", 0.9863, 0.5748, 0.3211], ["O", 0.5025, 0.7185, 0.669], ["O", 0.0322, 0.4655, 0.765], ["O", 0.3755, 0.7533, 0.8671], ["O", 0.2432, 0.7444, 0.5973], ["O", 0.6885, 0.0473, 0.821], ["N", 0.3796, 0.3342, 0.7357], ["O", 0.2047, 0.8391, 0.0074], ["O", 0.5436, 0.1883, 0.2202], ["O", 0.4646, 0.2704, 0.546], ["O", 0.7749, 0.6401, 0.4113], ["O", 0.8091, 0.7814, 0.5568], ["Ti", 0.7837, 0.922, 0.1796], ["O", 0.3648, 0.1199, 0.3615], ["Ti", 0.014, 0.7382, 0.3162], ["Ti", 0.7852, 0.3557, 0.5905], ["Ti", 0.0957, 0.8836, 0.8366], ["O", 0.6474, 0.838, 0.176], ["O", 0.4668, 0.1204, 0.9128], ["Ti", 0.3765, 0.8558, 0.0346], ["Ti", 0.9799, 0.4996, 0.1542], ["O", 0.3258, 0.5928, 0.2835], ["O", 0.4902, 0.5082, 0.6928], ["O", 0.759, 0.309, 0.2329], ["O", 0.9655, 0.3612, 0.2563], ["O", 0.0205, 0.1489, 0.0604], ["O", 0.1958, 0.6895, 0.3972], ["O", 0.8833, 0.8141, 0.2711], ["O", 0.0152, 0.7762, 0.9847], ["O", 0.0397, 0.9983, 0.9266], ["B", 0.3864, 0.4591, 0.7327], ["B", 0.6611, 0.9863, 0.7226], ["O", 0.3579, 0.1446, 0.6842], ["N", 0.1131, 0.447, 0.5591], ["Ti", 0.997, 0.4405, 0.4227], ["N", 0.2249, 0.3331, 0.1174], ["B", 0.7377, 0.7318, 0.473], ["O", 0.6613, 0.2752, 0.8972], ["B", 0.1509, 0.0487, 0.4346], ["B", 0.7028, 0.4141, 0.2171], ["Ti", 0.3444, 0.2221, 0.8612], ["B", 0.1657, 0.7465, 0.5001], ["N", 0.8051, 0.3811, 0.7668], ["O", 0.3607, 0.9586, 0.1586], ["O", 0.9055, 0.6425, 0.8656], ["O", 0.5152, 0.9354, 0.3714], ["B", 0.7103, 0.5944, 0.3179], ["O", 0.7557, 0.2009, 0.6045], ["O", 0.2287, 0.9589, 0.4275], ["Ti", 0.4869, 0.2121, 0.3693], ["Ti", 0.4878, 0.4391, 0.4882], ["O", 0.6021, 0.6286, 0.2785]]}, "run_times": ["r²SCAN and HSE06 on the channel's crystal in our DFT code (8 atoms): 8 s on 16 vCPUs (Intel Xeon).", "melt, quench and vibrations of the glass with PET-MAD, 6 runs (117 atoms): 2,244 to 2,780 s each on 4 vCPUs (AMD EPYC).", "r²SCAN relaxation of the glass in our DFT code, 6 runs (117 atoms): 202 to 978 s each on 16 vCPUs (AMD EPYC, Intel Xeon).", "levels of the glass in our DFT code, once with HSE06 and twice with dielectric-dependent PBE0, 6 runs (117 atoms): 269 to 354 s each on 16 vCPUs (AMD EPYC).", "melt and quench of the insulator on the channel with PET-MAD, 10 runs (286 atoms): 1,189 to 1,949 s each on 16 vCPUs (AMD EPYC).", "r²SCAN relaxation of the stack in our DFT code, 10 runs (382 atoms): 259 to 404 s each on 16 vCPUs (AMD EPYC, Intel Xeon)."]}